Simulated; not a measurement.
{"formula": "C15H19CoO", "space_group": "P-1", "property": "refractive index and optical absorption", "method": {"name": "r²SCAN+rVV10 by independent particles, moved to HSE06's gap, without excitons, local fields, phonons or spin–orbit coupling", "program": "dft"}, "notes": ["The onsets rest on HSE06's gap, which is too narrow in such crystals, and leave out excitons, which lower a real edge and so take back much of that error, or reverse it. In our two tests, that gap lay 0.3 and 0.4 eV above the measured edge of absorption.", "Coordinates of k are in the reciprocal axes of the conventional cell.", "The remaining notes are on the crystal's structure and ground state.", "In a crystal of molecules, the gap in r²SCAN+rVV10 was typically 35 to 45% narrower than by G₀W₀ in our tests."], "caution": "Some of these results are doubtful; see the notes after them.", "values": {"refractive_index_at_long_wavelengths": 1.79, "electronic_permittivity": 3.19, "refractive_index_at_589_nm": 1.84, "refractive_index_at_589_nm_by_polarisation": {"at 32° from b": 1.73, "at 28° from c": 1.79, "at 16° from a": 1.98}, "birefringence_at_long_wavelengths": 0.185, "birefringence_at_589_nm": 0.251, "abbe_number": 19, "onset_of_direct_absorption_at_1_per_μm_eV": 3.88, "onset_above_band_gap_eV": 0.02, "onset_of_direct_absorption_at_10_per_μm_eV": 3.9, "direct_absorption_at_589_nm_per_μm": 0, "efficiency_of_an_ideal_solar_cell_0.5_μm_thick_by_direct_absorption_percent": 0.1}, "structure": {"cell": {"a": 7.372, "b": 8.35, "c": 11.555, "alpha": 92.63, "beta": 104.01, "gamma": 113.34}, "sites": [["Co", "2i", 0.1777, 0.3182, 0.2189], ["H", "2i", 0.0138, 0.3872, 0.8197], ["H", "2i", 0.0074, 0.1015, 0.7287], ["H", "2i", 0.0888, 0.6303, 0.338], ["H", "2i", 0.088, 0.8036, 0.5152], ["H", "2i", 0.0915, 0.1147, 0.8875], ["H", "2i", 0.1433, 0.1808, 0.4802], ["H", "2i", 0.1379, 0.3904, 0.499], ["H", "2i", 0.1549, 0.65, 0.0231], ["H", "2i", 0.1811, 0.4518, 0.7272], ["H", "2i", 0.1695, 0.8655, 0.0482], ["H", "2i", 0.2691, 0.1626, 0.8015], ["H", "2i", 0.3104, 0.4356, 0.0137], ["H", "2i", 0.3156, 0.9545, 0.2504], ["H", "2i", 0.3783, 0.8336, 0.0184], ["H", "2i", 0.3714, 0.1606, 0.0975], ["H", "2i", 0.3911, 0.6758, 0.2057], ["H", "2i", 0.419, 0.9673, 0.7342], ["H", "2i", 0.4972, 0.4473, 0.5927], ["H", "2i", 0.5169, 0.0562, 0.6128], ["C", "2i", 0.0086, 0.7514, 0.6795], ["C", "2i", 0.0387, 0.4506, 0.7407], ["C", "2i", 0.0502, 0.6316, 0.7588], ["C", "2i", 0.0495, 0.2539, 0.4531], ["C", "2i", 0.0742, 0.8866, 0.7852], ["C", "2i", 0.1162, 0.7662, 0.8639], ["C", "2i", 0.1123, 0.0753, 0.8017], ["C", "2i", 0.2094, 0.7798, 0.9948], ["C", "2i", 0.3617, 0.4247, 0.1077], ["C", "2i", 0.3916, 0.2784, 0.1519], ["C", "2i", 0.4075, 0.5531, 0.2091], ["C", "2i", 0.4593, 0.3172, 0.2821], ["C", "2i", 0.4667, 0.488, 0.3164], ["C", "2i", 0.4681, 0.0215, 0.3152], ["C", "2i", 0.4955, 0.7958, 0.6334], ["O", "2i", 0.427, 0.7422, 0.5241]], "relaxed_in": "r²SCAN+rVV10", "starting_structure": "a measured one from the Crystallography Open Database"}, "ground_state": {"method": "r²SCAN+rVV10", "program": "dft", "energy_above_hull_meV_per_atom": 169, "magnetic_order": "none"}, "notes_on_the_results": {"notes": ["The shift to HSE06's gap, of 1.01 eV, is probably set by d or f levels. It would then be false for the other transitions, and this spectrum far from the real one.", "Every transition is moved up by 1.01 eV, which makes the least direct gap 3.88 eV, as in HSE06. That is also its band gap, to within 0.02 eV.", "The transition across r²SCAN+rVV10's least direct gap, at the zone-boundary point k = (0, 0.5, 0), is weak: its Kane energy 2|p|²/m is 0.13 eV, as a mean over polarisations. That is summed over the 2 transitions within about 0.03 eV of the lowest. The first transition at that point whose mean Kane energy is 1 eV or more lies 0.26 eV higher. But absorption is strong just above that gap, so the transition across the least direct gap doesn't describe the edge.", "Some polarisation reaches 1 per μm at 3.88 eV, and at 4.17 eV all of them do, a spread of 0.28 eV. The first polarisation lies at 29° from a and the last at 44° from b, 71° apart.", "Up to 11 eV, the mean ε₂, smoothed by 0.1 eV, has 5 peaks, of which the lowest in energy and the most prominent are 2.6 at 4.3 eV, 4.0 at 5.0 eV, 1.9 at 6.0 eV and 3.3 at 8.0 eV.", "If this gap lies between the filled and the empty d levels of Co, HSE06 may overstate it, since in pyrite it sets such levels over 1 eV farther apart than GW does (Zhang and Jiang, 2021, Front. Chem. 9, 747972). The onsets would then be too high, and the index too low.", "The remaining notes are on the crystal's structure and ground state.", "Its volume ends 5% smaller than in the measured structure from which it began. The calculation leaves out thermal and zero-point expansion."], "on_the_method": {"known_error": "In our test on pyrite, in which so large a shift was set by d levels, this method put the edge of absorption over 1 eV too high."}}, "run_times": {"this_property": ["HSE06 single point with band energies (72 atoms, 18 k-points, bands at 8 k-points): 1.7 min on 32 vCPUs (Intel Xeon).", "r²SCAN+rVV10 single point with independent-particle optics (72 atoms, 32 k-points, 16-point k-mesh for the optics, 273 bands, k·p interpolation between the k-points): 68 s on 16 vCPUs (Intel Xeon).", "r²SCAN+rVV10 single point with independent-particle optics (72 atoms, 32 k-points, 1 k-point for the optics, 107 empty bands): 69 s on 16 vCPUs (Intel Xeon).", "Together these used 91 vCPU-minutes."]}}